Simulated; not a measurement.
{"formula": "BaYAgSeS2", "space_group": "Cmcm", "property": "electronic permittivity and Born charges", "method": {"name": "HSE06 perturbation theory, with the ions held, on the structure from r²SCAN+rVV10", "program": "dft", "known_error": "In our tests of HSE06 on 19 crystals without moments, the electronic permittivity was typically 2% from the measured one, and at worst 35% too low."}, "notes": ["The indices and the reflectance, at normal incidence, hold well below the gap and above the vibrations, and the polarisability is by Clausius and Mossotti's relation. A single permittivity is a mean over directions, and the single index and the reflectance follow from the mean electronic permittivity. The principal indices are listed lowest first, and the birefringence is their spread.", "Tensors have x along a and y in the plane of a and b, and a Born tensor is that of the atom at its site's listed position, with a row for each direction of the field.", "The structure's stability wasn't tested in HSE06.", "The remaining notes are on the crystal's structure and ground state.", "r²SCAN+rVV10 puts Cu's and Ag's filled d levels too high, so such a compound's gap is typically 0.6 to 1.1 eV too narrow, and can close."], "caution": "Some of these results are doubtful; see the notes after them.", "structure": {"cell": {"a": 4.138, "b": 13.875, "c": 10.542}, "sites": [["Ag", "4c", 0, 0.4679, 0.25], ["Ba", "4c", 0, 0.7575, 0.25], ["Y", "4a", 0, 0, 0], ["Se", "4c", 0, 0.0836, 0.25], ["S", "8f", 0, 0.3688, 0.0524]], "relaxed_in": "r²SCAN+rVV10", "starting_structure": "a calculated one from the Open Quantum Materials Database"}, "values": {"electronic_permittivity": 5.77, "refractive_index": 2.4, "principal_refractive_indices": [2.317, 2.435, 2.45], "birefringence": 0.132, "reflectance_below_the_gap": 0.17, "electronic_polarisability_Å3_per_formula_unit": 22.2, "electronic_permittivity_tensor": [[6.0, 0, 0], [0, 5.37, 0], [0, 0, 5.93]], "born_charges_e": [{"site": "Ag", "mean": 0.51, "tensor": [[0.54, 0, 0], [0, 0.48, 0], [0, 0, 0.51]]}, {"site": "Ba", "mean": 2.93, "tensor": [[2.68, 0, 0], [0, 3.61, 0], [0, 0, 2.51]]}, {"site": "Y", "mean": 3.68, "tensor": [[4.36, 0, 0], [0, 2.42, 0.04], [0, -0.08, 4.25]]}, {"site": "Se", "mean": -2.28, "tensor": [[-2.03, 0, 0], [0, -2.05, 0], [0, 0, -2.75]]}, {"site": "S", "mean": -2.42, "tensor": [[-2.78, 0, 0], [0, -2.23, 0.24], [0, 0.32, -2.26]]}]}, "ground_state": {"method": "r²SCAN+rVV10", "program": "dft", "energy_above_hull_meV_per_atom": 40, "magnetic_order": "none"}, "notes_on_the_results": {"notes": ["Those differ slightly, which adds to the error of any difference between the runs, and can by itself fail a check.", "The field's k-mesh was a little too coarse. So HSE06's response is corrected by two thirds of the change that r²SCAN shows from that mesh to a converged one, since HSE06's electronic permittivity changed by about that share in our tests. Uncorrected, the mean electronic permittivity is 5.68."]}, "run_times": {"this_property": ["HSE06 single point (12 atoms, 20 k-points): 10 s on 16 vCPUs (AMD EPYC).", "HSE06 DFPT permittivity and Born charges with their ground state (12 atoms, 20 k-points): 9.7 min on 16 vCPUs (AMD EPYC).", "r²SCAN DFPT permittivity and Born charges with their ground state (12 atoms, 20 k-points): 5.0 min on 4 vCPUs (Intel Xeon).", "r²SCAN DFPT permittivity and Born charges with their ground state (12 atoms, 81 k-points, further k-points of its own for the field's response): 36 s on 16 vCPUs (AMD EPYC).", "Together these used 3.1 vCPU-hours."]}}